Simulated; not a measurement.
{"formula": "Na2CePrS4", "space_group": "P2/m", "property": "magnetic ground state among collinear orders", "method": {"name": "r²SCAN", "program": "our DFT code", "known_error": "On compounds of Ce, Yb and the actinides in our tests, it told rightly whether a magnet has a net moment or is an antiferromagnet in 29 of 41, and gave moments to 30 of 43 that have no magnetic order. Its competing phases and elements may have used any of our builds. Put on one zero, their energies agreed within 0.13 meV per atom in nine of ten, but about one magnetic run in fifty ended in another state."}, "notes": ["The moments are spins alone, and a site's is that within a sphere whose radius is about 0.4 of its atom's shortest bond.", "Pr is calculated as trivalent, with its 4f electrons held in the core, so their moment and levels are left out. Its PAW file is pslibrary's, regenerated with an added f projector that was set by agreement with VASP.", "r²SCAN leaves the 4f electron of trivalent Ce at the Fermi level, which can make an insulator a metal. A partly filled 4f shell has several states in r²SCAN, and a calculation can end in one that is up to 0.1 eV per atom above the lowest.", "Beside the open 4f shell of trivalent Ce, Eu or Yb, the gap in r²SCAN usually opens at the 4f levels, and was 4 to 8 times too narrow in our tests on five oxides.", "The moment on Ce is the spin alone, without the orbital moment, which opposes the spin and is usually larger."], "caution": "Some of these results are doubtful; see the notes after them.", "structure": {"cell": {"a": 7.058, "b": 4.164, "c": 7.211, "beta": 109.9}, "sites": [["Na", "1a", 0, 0, 0], ["Na", "1f", 0, 0.5, 0.5], ["Ce", "1e", 0.5, 0.5, 0], ["Pr", "1g", 0.5, 0, 0.5], ["S", "2m", 0.2643, 0, 0.7554], ["S", "2n", 0.2634, 0.5, 0.2537]], "relaxed_in": "r²SCAN", "starting_structure": "a calculated one from the Alexandria database"}, "values": {"magnetic_order_without_the_4f_moments_of_Pr": "ferromagnetic", "kind_of_order_is_decided_in_this_method": false, "net_moment_without_the_4f_moments_of_Pr_μB_per_formula_unit": 1.0, "magnetisation_without_the_4f_moments_of_Pr_T": 0.058, "site_moments_without_the_4f_moments_of_Pr_μB": {"Ce": 0.99}, "list_of_orders": [{"order": "spins opposed in none of the Ce–Ce pairs at 4.16 Å, all at 7.06 Å and all at 7.21 Å", "energy_meV_per_magnetic_atom": 0.0}, {"order": "parallel spins", "energy_meV_per_magnetic_atom": 0}, {"order": "spins opposed in all of the Ce–Ce pairs at 4.16 Å, none at 7.06 Å and all at 7.21 Å", "energy_meV_per_magnetic_atom": 0.1}, {"order": "spins opposed in all of the Ce–Ce pairs at 4.16 Å, all at 7.06 Å and all at 7.21 Å", "energy_meV_per_magnetic_atom": 0.1}]}, "ground_state": {"method": "r²SCAN", "program": "our DFT code", "energy_above_hull_meV_per_atom": 0}, "notes_on_the_results": {"notes": ["By their coarse meshes of k-points, the list's energies can be several meV off.", "The magnetic order is undecided, since the lowest states are too close to rank with confidence. One of them has opposed spins and no net moment, and the values are for another.", "This is the lowest state found from nine collinear starts. The list's distances and energies, per Ce, are from rougher runs with fewer k-points, on the structure relaxed from parallel spins. With the full k-points, and relaxed only where that promised a gain, the best other state lies 0.1 meV per Ce higher. In the rougher runs, an opposed order at +0.1 meV per Ce has a gap in r²SCAN that is 0.07 eV wider than parallel spins'. The list leaves out further states, from +0.5 up."]}}